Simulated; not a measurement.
{"formula": "LaRhTe", "space_group": "P3m1", "property": "relaxed structure and formation energy", "method": {"name": "r²SCAN", "program": "dft", "known_error": "On compounds other than oxides and halides in our tests, it missed measured formation enthalpies by 0.06 eV per atom and volumes by 1.6% on average. Its competing phases and elements may have used one too. Put on one zero, their energies agreed within 0.13 meV per atom in nine of ten, but about one magnetic run in fifty ended in another state."}, "notes": ["A learned potential took the relaxation's first steps, and DFT finished it. No distortion of lower symmetry was looked for, except any that an order of spins or orbitals brings, so the crystal may be unstable against one.", "The values with spin–orbit coupling rest on a further run, with no atom moved. All the others leave it out.", "The hull is built from a list of measured and predicted phases of these elements, in the same method. Most of those were relaxed by a learned potential and then loosely by DFT, which in a few left the potential's cell as it was.", "In our tests the cohesive energies of 22 transition metals missed by 0.4 eV per atom on average, and a compound carries its elements' errors in proportion.", "The states at the Fermi level are averaged over about 0.1 eV.", "The formation energy is relative to double hcp La, fcc Rh and trigonal Te."], "structure": {"cell": {"a": 4.531, "c": 4.154}, "sites": [["La", "1a", 0, 0, 0], ["Rh", "1b", "1/3", "2/3", 0.446], ["Te", "1c", "2/3", "1/3", 0.5054]], "relaxed_in": "r²SCAN", "before_relaxation": {"source": "a calculated one from the Alexandria database", "space_group": "P3m1", "cell": {"a": 4.559, "c": 4.114}, "sites": [["La", "1a", 0, 0, 0], ["Rh", "1b", "1/3", "2/3", 0.4489], ["Te", "1c", "2/3", "1/3", 0.5085]]}}, "values": {"formation_energy_eV_per_atom": -1.279, "energy_above_hull_meV_per_atom": 18, "cohesive_energy_eV_per_atom": 5.16, "band_gap_eV": 0.0, "states_at_fermi_level_per_eV_per_atom": 0.26, "unenhanced_sommerfeld_coefficient_mJ_per_K2_per_mol_of_atoms": 0.61, "density_g_per_cm3": 8.31, "volume_Å3_per_atom": 24.62, "magnetic_order": "none", "formation_energy_with_spin_orbit_eV_per_atom": -1.27, "band_gap_with_spin_orbit_eV": 0.0, "states_at_fermi_level_with_spin_orbit_per_eV_per_atom": 0.25, "dimensions_of_bonding": 3, "is_polar": true, "nearest_neighbours_Å": {"Rh–Te": 2.63, "La–Rh": 3.21}, "neighbours": {"La": "6 Rh (3 at 3.21 and 3 at 3.48 Å) and 6 Te (3 at 3.33 and 3 at 3.35 Å) [LaTe₆ trigonal prism]", "Rh": "3 Te at 2.63 Å and 6 La (3 at 3.21 and 3 at 3.48 Å) [RhTe₃ trigonal plane]", "Te": "3 Rh at 2.63 Å and 6 La (3 at 3.33 and 3 at 3.35 Å)"}, "lowest_mixture_of_other_formulas": [{"formula": "La6Rh3Te8", "space_group": "C2", "share_of_atoms": 0.708, "formation_energy_eV_per_atom": -1.572, "structure_is_from": "our own calculations"}, {"formula": "LaRh3", "space_group": "P6_3/mmc", "share_of_atoms": 0.167, "formation_energy_eV_per_atom": -0.553, "structure_is_from": "the Materials Project"}, {"formula": "LaRh2", "space_group": "Fd-3m", "share_of_atoms": 0.125, "formation_energy_eV_per_atom": -0.731, "structure_is_from": "the Materials Project"}], "energy_above_that_mixture_meV_per_atom": 18}, "notes_on_the_results": {"notes": ["Through its 6 Te, La shares faces with 2 La, edges with 6 La and 6 Rh, and corners with 12 La (La–Te–La 134°) and 6 Rh. Through its 3 Te, Rh shares edges with 6 La, and corners with 6 La and 6 Rh (Rh–Te–Rh 119°).", "Another structure of this formula, one from Alexandria in space group P-6m2, lies 3 meV per atom above the crystal, which counts as a tie, and has nearly the same volume.", "No lower state came from starting with parallel spins.", "Its electrons could fill whole bands, but these overlap the next by at least 0.83 eV."]}, "run_times": {"relaxation_and_ground_state": ["The learned potential PET-MAD, first guess at the structure, which DFT may not use (3 atoms): 13 s on 4 vCPUs (AMD EPYC).", "r²SCAN single point, 4 runs (3 atoms): from 6 s (486 k-points, light settings) to 10 s (150 k-points, spin-polarised) on 4 vCPUs (AMD EPYC), summing to 34 s.", "r²SCAN relaxation (3 atoms, 576 k-points, 5 steps): 13 s on 4 vCPUs (AMD EPYC).", "r²SCAN relaxation (3 atoms, 3,600 k-points, 4 steps): 18 s on 16 vCPUs (AMD EPYC).", "r²SCAN single point with band energies (3 atoms, 750 k-points, bands at 392 k-points): 21 s on 4 vCPUs (AMD EPYC).", "r²SCAN single point with density of states (3 atoms, 2,250 k-points): 17 s on 4 vCPUs (AMD EPYC).", "r²SCAN+SOC single point with density of states (3 atoms, 2,250 k-points): 23 s on 16 vCPUs (AMD EPYC).", "Together these used 17 vCPU-minutes."]}}